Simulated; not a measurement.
{"formula": "SiP2", "space_group": "Pa-3", "property": "Seebeck coefficient against doping and temperature", "of": {"carriers": "electrons"}, "method": {"name": "Boltzmann equation at a constant relaxation time, on r²SCAN's bands with spin–orbit coupling", "program": "The DFT code and BoltzTraP2 26.3.1", "known_error": "In our tests on six undoped semimetals at 300 K, it had the wrong sign in four, and missed the measured coefficients by 9 to 177 μV/K. In later tests with the DFT code on ScAs and WSi₂, whose bands overlap by over 1 eV, it had the right signs, and missed their small coefficients by up to 7 μV/K. Our only test on a doped crystal whose bands overlap by over 0.1 eV in r²SCAN was Cu₃SbSe₄, which is really a semiconductor, and there it missed measured coefficients by up to 340 μV/K."}, "notes": ["BoltzTraP2 interpolated the bands from 608 k-points that symmetry leaves distinct, and misses further points near the edges by about 3 meV.", "Each mass is that of one parabolic band with as many electrons and the same conductivity or Seebeck coefficient. Those are of the electrons alone, and count the undoped crystal's own among them.", "While one sign of carrier conducts, the coefficient depends on how the relaxation time changes with energy, and not on its length. The second set of values has scattering in proportion to the density of states, which in doped crystals missed measurements by more, nearly always falling short, and sometimes had the wrong sign. Among undoped semimetals it had the measured sign in CoSi, NbP, NbAs, TaAs and ScAs, but on r²SCAN's bands not in Fe₂VAl.", "Doping only moves the Fermi level in the static crystal's bands, which is crude at 10²¹ per cm³. Phonon drag and polarons are left out, and whether the crystal can be so doped or so heated isn't calculated.", "The remaining notes are on the crystal's structure and ground state.", "A real form can lie above another if it is made at high pressure or temperature. DFT can also misrank two forms, as r²SCAN puts rutile above anatase, and hcp Co above bcc."], "caution": "Some of these results are doubtful; see the notes after them.", "values": {"net_doping_per_cm3": [1e+18, 1e+19, 1e+20, 1e+21], "seebeck_coefficient_microvolt_per_K": {"300 K": [8, 8, 8, 1], "600 K": [13, 13, 13, -4], "900 K": [14, 14, 13, -9]}, "seebeck_coefficient_with_scattering_by_density_of_states_microvolt_per_K": {"300 K": [4, 4, 4, -33], "600 K": [-5, -5, -7, -44], "900 K": [-19, -20, -22, -46]}, "conductivity_over_relaxation_time_1e18_per_ohm_m_s": {"300 K": [160, 160, 160, 140], "600 K": [160, 160, 160, 150], "900 K": [160, 160, 160, 160]}, "undoped_seebeck_coefficient_microvolt_per_K": {"300 K": 8, "600 K": 13, "900 K": 14}, "undoped_seebeck_coefficient_with_scattering_by_density_of_states_microvolt_per_K": {"300 K": 4, "600 K": -5, "900 K": -19}, "undoped_conductivity_over_relaxation_time_1e18_per_ohm_m_s": {"300 K": 160, "600 K": 160, "900 K": 160}, "undoped_carriers_of_each_sign_per_cm3": {"300 K": 7.5e+20, "600 K": 7.7e+20, "900 K": 8.1e+20}, "fermi_level_above_the_conduction_band_bottom_eV": {"300 K": [0.44, 0.44, 0.45, 0.57], "600 K": [0.44, 0.44, 0.45, 0.58], "900 K": [0.44, 0.44, 0.46, 0.59]}, "conductivity_mass_in_electron_masses": {"300 K": [0.26, 0.26, 0.26, 0.27], "600 K": [0.26, 0.26, 0.26, 0.27], "900 K": [0.26, 0.26, 0.26, 0.27]}, "seebeck_mass_in_electron_masses": {"300 K": [0.67, 0.67, 0.67, 0.68], "600 K": [0.67, 0.67, 0.67, 0.68], "900 K": [0.67, 0.67, 0.68, 0.68]}, "highest_power_factor_over_relaxation_time_1e10_W_per_m_K2_s": {"600 K": 0.22, "900 K": 1.4}, "doping_at_that_power_factor_per_cm3": {"600 K": 1e+21, "900 K": 1e+21}, "seebeck_coefficient_at_that_power_factor_microvolt_per_K": {"600 K": -4, "900 K": -9}, "overlap_of_these_bands_eV": 0.63}, "structure": {"cell": {"a": 5.725}, "sites": [["Si", "4a", 0, 0, 0], ["P", "8c", 0.3914, 0.3914, 0.3914]], "relaxed_in": "r²SCAN", "starting_structure": "a measured one from the Crystallography Open Database"}, "ground_state": {"method": "r²SCAN", "program": "dft", "energy_above_hull_meV_per_atom": 14, "magnetic_order": "none"}, "notes_on_the_results": {"notes": ["The undoped crystal's own electrons and holes change the coefficient by 10 μV/K or more up to 10²¹ per cm³ at 300 K, up to 10²¹ at 600 K and up to 10²¹ at 900 K, and the second set's often at heavier doping and lower temperature too. Those values, of which some even have their sign reversed, hang on the overlap, and on giving electrons and holes the same relaxation time. r²SCAN can close a real gap. HSE06 gives these bands no gap.", "The bands have an overlap of 0.63 eV, against an overlap of 0.62 eV without spin–orbit coupling. A narrow gap or an overlap can change much with the method, and these results with it.", "Within 0.3 eV of their bottom, the conduction bands have minima at R (one valley, shared by 4 bands). Valleys with a barrier of under 15 meV between them count as one.", "If the real crystal has a gap, even HSE06 may leave it too narrow or closed, since the structure was relaxed without one, which can move the bonds that set it.", "The undoped values hang on the overlap, and the coefficient above all on the assumption that electrons and holes have the same relaxation time. At 600 and 900 K the two sets disagree even in its sign, so the bands alone don't settle it.", "The highest power factor is sought among the dopings of 10¹⁷ to 10²¹ per cm³ that give the coefficient the carriers' own sign, and leave the Fermi level within 0.5 eV of the overlap. At 600 and 900 K it is still rising at one of those limits. At 300 K there is no such doping. At 600 and 900 K its coefficient is under 100 μV/K in size, so the carriers' own conduction of heat would leave a poor thermoelectric.", "The remaining notes are on the crystal's structure and ground state.", "The crystal lies 14 meV per atom above another structure of this formula, one from the Materials Project in space group Pbam, whose strongest bonds, judged by their lengths, form layers."]}, "run_times": {"this_property": ["r²SCAN+SOC single point with band energies, 4 runs (12 atoms, 250 k-points): from 10 s (bands at 22 k-points) to 38 s (bands at 258 k-points) on 16 vCPUs (AMD EPYC), summing to 99 s.", "BoltzTraP2, band interpolation and Boltzmann transport (12 atoms, 9 bands, 608 irreducible k-points): 23 s on 4 vCPUs (AMD EPYC).", "BoltzTraP2, band interpolation and search for valleys (12 atoms, 9 bands, 608 irreducible k-points): 19 s on 4 vCPUs (AMD EPYC).", "Together these used 29 vCPU-minutes."]}}